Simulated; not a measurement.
{"formula": "NiPt3", "space_group": "Imm2", "property": "band gap", "method": {"name": "HSE06, without phonons or spin–orbit coupling", "program": "dft", "known_error": "In our tests HSE06 closed several narrow gaps, of up to 0.3 eV, and an optical one of 0.75 eV. A zero can also be false where the real crystal has a lower symmetry."}, "notes": ["The remaining notes are on the crystal's structure and ground state.", "r²SCAN can give a metal moments that are too large, or that the real one lacks, and can choose the wrong order."], "values": {"band_gap_eV": 0.0}, "structure": {"cell": {"a": 2.719, "b": 9.105, "c": 4.687}, "sites": [["Ni", "2a", 0, 0, 0], ["Pt", "2b", 0, 0.5, 0.0098], ["Pt", "4d", 0, 0.2542, 0.6702]], "relaxed_in": "r²SCAN", "starting_structure": "a calculated one from the Alexandria database"}, "ground_state": {"method": "r²SCAN", "program": "dft", "energy_above_hull_meV_per_atom": 76, "band_gap_eV": 0.0, "band_gap_with_spin_orbit_eV": 0.0, "magnetic_order": "ferromagnetic"}, "notes_on_the_results": {"notes": ["Neither spin has a gap at the Fermi level in HSE06.", "The remaining notes are on the crystal's structure and ground state.", "Another structure of this formula, one built by analogy with a form of CoPt₃, in space group R-3m, lies 73 meV per atom below the crystal."]}, "run_times": {"this_property": ["HSE06 single point with band energies (4 atoms, 300 k-points, bands at 11 k-points, spin-polarised): 38 s on 16 vCPUs (AMD EPYC).", "HSE06 single point (4 atoms, 300 k-points, spin-polarised): 34 s on 16 vCPUs (AMD EPYC).", "Together these used 19 vCPU-minutes."]}}